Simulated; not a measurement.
{"formula": "RbPdVS4", "space_group": "I4/mcm", "property": "orbital make-up of the electronic states", "method": {"name": "r²SCAN+rVV10, with Löwdin's projections of the states", "program": "our DFT code", "known_error": "In our tests on 61 crystals, our DFT code and VASP agreed within 0.05 eV on a centre and 1 point on a share nine times in ten, but another choice of orbitals often changes a share by 10 to 60% of itself, and typically moves a centre by 0.1 eV, or by 0.3 for an early metal's d and 0.7 for a metal's p."}, "notes": ["Our DFT code projects the states on free atoms' orbitals, made orthogonal by Löwdin's method, and our own script averages over energy, so counts and shares are approximate.", "A shell's centre is the mean energy of the middle 80% of its filled states, over all its element's atoms, and its marks are the means around their 10% and 90% points. Its count includes its share of the bonds, so a formally empty shell has one too.", "Energies are from the valence-band top, and states are counted down to −12 eV, or −17 for Rb 4p, V 3d and S 3p. A shell may have gaps between its marks, so its centre is a mean and needn't be a level. Weight in a distant band can pull a mark far out, and the centre too.", "The shares of the highest filled and the lowest empty state are means over any states that are degenerate with them. Those within 0.3 eV can differ, since a flatter band nearby can outweigh that state.", "The rest of the states lies in shells that aren't named, such as most elements' outer s, or in no orbital, as between the atoms. Most metals' empty p shells aren't projected on, so their neighbours' counts and shares take in part of that weight.", "These states are calculated without spin–orbit coupling, which would split Rb 4p.", "The remaining notes are on the crystal's structure and ground state.", "The gap in r²SCAN+rVV10 is typically 20 to 30% too narrow, by our tests."], "values": {"filled_shells": {"Rb 4p": {"electrons_per_atom": 6.0, "centre_eV": -10.02, "lower_mark_eV": -10.1, "upper_mark_eV": -9.9}, "Pd 4d": {"electrons_per_atom": 8.8, "centre_eV": -2.42, "lower_mark_eV": -4.6, "upper_mark_eV": -0.5}, "V 3d": {"electrons_per_atom": 3.8, "centre_eV": -2.56, "lower_mark_eV": null, "upper_mark_eV": -1.5}, "S 3p": {"electrons_per_atom": 4.5, "centre_eV": -2.48, "lower_mark_eV": -4.5, "upper_mark_eV": -0.6}}, "shares_within_0.3_eV_of_the_valence_band_top_percent": {"S 3p": 67, "Pd 4d": 31, "V 3d": 1, "the rest": 2}, "shares_within_0.3_eV_of_the_conduction_band_bottom_percent": {"S 3p": 54, "V 3d": 21, "Pd 4d": 19, "the rest": 6}, "shares_of_the_highest_filled_state_percent": {"S 3p": 68, "Pd 4d": 31, "the rest": 1}, "shares_of_the_lowest_empty_state_percent": {"S 3p": 59, "Pd 4d": 26, "V 3d": 7, "the rest": 8}}, "structure": {"cell": {"a": 8.245, "c": 11.448}, "sites": [["Rb", "4a", 0, 0, 0.25], ["Pd", "4d", 0, 0.5, 0], ["V", "4b", 0, 0.5, 0.25], ["S", "16l", 0.1477, 0.6477, 0.1375]], "relaxed_in": "r²SCAN+rVV10", "starting_structure": "a calculated one from the Open Quantum Materials Database"}, "ground_state": {"method": "r²SCAN+rVV10", "program": "our DFT code", "energy_above_hull_meV_per_atom": 0, "magnetic_order": "none"}, "notes_on_the_results": {"notes": ["Part of V 3d lies far down, among the s bands, which pull its lower mark down to −6.2 eV, so that isn't given as a value.", "The highest energy at which Rb 4p holds most of the states is −9.88 eV, and the next band begins 4.85 eV above that."]}, "run_times": {"this_property": ["Our DFT code, r²SCAN+rVV10 single point with density of states (14 atoms, 5×5×5 k-mesh, 10×10×10 k-mesh for the density of states): 42 s on 16 vCPUs (AMD EPYC)."]}}